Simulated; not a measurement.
{"formula": "Ag2AuS2", "space_group": "I4/mmm", "property": "one free layer's structure and bands, and the energy to peel it off the crystal", "method": {"name": "r²SCAN+rVV10", "program": "dft", "known_error": "In our tests its exfoliation energies lay within the wide scatter of measurements for three crystals and 35% under the one measurement for a fourth, and of gapless layers only graphene has been compared, whose work function it put 0.3 eV too low."}, "notes": ["The layer's values leave out spin–orbit coupling.", "The layer was relaxed with about 14 Å of vacuum between its images, keeping its symmetry, and wasn't tested for distortions or unstable vibrations. Its cell is converged to about 0.3% by its stress, with any steps made between relaxations in fixed cells.", "The space group and the ground state are the bulk crystal's, as are the sizes of the errors in the later notes, though their warnings about the method hold for the layer too."], "caution": "Some of these results are doubtful; see the notes after them.", "structure": {"free_layer": {"layer_group_in_its_standard_setting": "p4/mmm", "cell": {"a": 3.608, "b": 3.608, "gamma": 90.0}, "columns": ["element", "x", "y", "height_Å"], "atoms": [["Ag", 0.0, 0.0, -2.188], ["Ag", 0.0, 0.0, 2.188], ["Au", 0.5, 0.5, 0.0], ["S", 0.5, 0.5, -2.318], ["S", 0.5, 0.5, 2.318]], "relaxed_in": "r²SCAN+rVV10"}, "bulk_crystal": {"cell": {"a": 3.621, "c": 15.389}, "sites": [["Ag", "4e", 0, 0, 0.3507], ["Au", "2a", 0, 0, 0], ["S", "4e", 0, 0, 0.1501]], "relaxed_in": "r²SCAN+rVV10", "starting_structure": "a calculated one from the Alexandria database"}}, "values": {"exfoliation_energy_meV_per_Å2": 34.8, "exfoliation_energy_meV_per_atom": 91, "layer_band_gap_eV": 0.0, "layer_states_at_fermi_level_per_eV_per_atom": 0.2, "layer_work_function_eV": 4.94, "layer_magnetic_order": "none", "layer_thickness_between_outermost_nuclei_Å": 4.64, "layer_strain_when_freed_percent": -0.4, "layer_spacing_in_the_crystal_Å": 7.69, "shortest_contact_between_layers_Å": 3.09}, "ground_state": {"method": "r²SCAN+rVV10", "program": "dft", "energy_above_hull_meV_per_atom": 35, "magnetic_order": "none"}, "notes_on_the_results": {"notes": ["The shortest contact between the crystal's layers is Ag–S, which may be partly a chemical bond, unlike those in the van der Waals crystals of our tests.", "The longer bonds between the layers would make the crystal count as three-dimensional if all were about 0.1 Å shorter, so calling it layered says little about how firmly the layers hold."]}, "run_times": {"this_property": ["r²SCAN+rVV10 single point, 6 runs (5 atoms): from 11 s (225 k-points, cell with vacuum) to 32 s (2,025 k-points) on 4 vCPUs (AMD EPYC), summing to 2.1 min.", "r²SCAN+rVV10 single point, 3 runs (5 atoms, 2,025 k-points): 15 to 20 s each on 16 vCPUs (AMD EPYC), summing to 52 s.", "r²SCAN+rVV10 relaxation in a fixed cell, 3 runs (5 atoms, 225 k-points, cell with vacuum): from 8 s (4 steps) to 9 s (5 steps) on 16 vCPUs (AMD EPYC), summing to 25 s.", "r²SCAN+rVV10 single point with band energies (5 atoms, 225 k-points, bands at 124 k-points, cell with vacuum): 8 s on 16 vCPUs (AMD EPYC).", "Together these used 31 vCPU-minutes."]}}